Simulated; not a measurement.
{"formula": "In2(CN2)3", "space_group": "R-3c", "property": "point defect", "of": {"defect": "Zr on In's site"}, "method": {"name": "r²SCAN supercell at one k-point, searched from several starting structures in PBEsol, corrected for its size, and set against HSE06's band edges", "program": "VASP 6.6.1, with our DFT code for the band edges and the permittivity, and pydefect 0.10.1 for the correction"}, "notes": ["Charges from +1 to −1 were calculated, in a supercell of 66 atoms whose images lie 10.3 Å apart. There, at one mean-value k-point, away from Γ, VASP relaxed eight defect structures with PBEsol, and then, with r²SCAN, the best at each charge that the defect held. A relaxation stops, often at its first step in the second functional, once it is predicted to gain under 4 meV more in the first or 8 meV in the second, and that gain is counted. One that runs out of steps may have up to 50 meV left. The size correction (after Kumagai and Oba) uses a static permittivity of 6.3 to 14.2 by axis.", "The remaining notes are on the crystal's structure and ground state.", "The gap in r²SCAN is typically 20 to 30% too narrow, by our tests."], "caution": "Some of these results are doubtful; see the notes after them.", "structure": {"cell": {"a": 6.094, "c": 28.914}, "sites": [["In", "12c", 0, 0, 0.1638], ["C", "18e", 0.303, 0, 0.25], ["N", "36f", 0.0047, 0.3987, 0.9574]], "relaxed_in": "r²SCAN", "starting_structure": "a calculated one from the Alexandria database"}, "values": {"host_band_gap_eV": 3.37, "stable_charges": [1, 0], "further_charges_may_be_stable": true, "transition_levels": [{"charges": "+1/0", "above_valence_band_eV": null, "below_conduction_band_eV": null}], "formation_energy_with_fermi_level_at_valence_band_top_eV": {"+1": -1.74, "0": null}, "formation_energy_with_fermi_level_in_mid_gap_eV": -0.06, "growth_for_these_energies": {"chemical_potentials_from_elements_at_0_K_eV": {"Zr": -4.45, "In": -0.18}, "in_equilibrium_with": ["elemental C", "solid InN from the Materials Project", "solid Zr₂(CN₂)N₂ from our own calculations"]}}, "ground_state": {"method": "r²SCAN", "program": "our DFT code", "energy_above_hull_meV_per_atom": 0, "magnetic_order": "none"}, "notes_on_the_results": {"notes": ["Aligned by the mean electrostatic potential, HSE06's valence-band top lies 0.48 eV below r²SCAN's, and its conduction-band bottom 0.25 eV above r²SCAN's, whose gap is 2.64 eV with the supercell's settings. Unless it is said below, a deep level stays put while those edges move, so its depth changes by that edge's shift.", "The level (+1/0) isn't settled: at a charge of 0, the search for a trapped electron found only one that has at most a quarter of its orbital on any one atom, and whose depth this method can't give. It isn't known whether the defect can turn negative.", "At a charge of +1, it has 6 N at 2.17 to 2.21 Å, where In had 6 N at 2.21 to 2.27 Å.", "By these energies the crystal can't form from N₂ at 1000 K and 1 bar (−1.03 eV for N), so the growth that needs the least of that gas is taken, whether or not it is the best.", "Where Zr has a partly filled d or f shell, its levels are less sure, since r²SCAN misplaces such a shell. At a charge of −1 the extra electrons spread widely from each of the search's usual starting structures that settled in PBEsol, whose conduction band lies too low. So three distorted starting structures were relaxed again at a k-point where that band lies 0.35 eV higher. None gave a settled structure with those electrons localised in the gap. A DX centre isn't ruled out.", "These further numbers aren't settled. At a charge of 0 the search for a trapped electron found one that is bound by 0.25 eV, but only 22% of it lies on its leading atom. The distortion that traps the electron costs 0.56 eV, so that its light would peak at 2.56 eV.", "These numbers aren't settled, and are only for information. With the Fermi level at the valence-band top, the formation energy came out at 1.46 eV or less at a charge of 0. A bound isn't a run's energy, but that of the next charge with a weakly bound carrier added.", "With the Fermi level less than 1.74 eV above the valence-band top its energy is below zero, so it would form until it had pushed the Fermi level back.", "Only the nearest neighbours are listed, so longer bonds may be left out. HSE06 often makes so wide a gap too narrow, by a few tenths of an eV or, in the widest, by over 2 eV, so levels may lie further from one edge or both than is given, and one just inside the true gap may be missed. The edges' error also passes into the formation energies of charged states, and of those with a shallow or localised carrier."], "on_the_method": {"known_error": "Twenty donors' levels were 0.15 eV from measured ones on average, but the seven deeper than 0.1 eV were 0.4 off and the worst 1.4; formation energies were 0.5 eV off for Schottky and Frenkel pairs, nearly all in halides, and a like calculation of neutral oxygen vacancies was 0.8 eV off."}}, "run_times": {"this_property": ["Our DFT code, r²SCAN single point (22 atoms, 32 k-points): 6 s on 4 vCPUs (Intel Xeon Platinum 8375C).", "Our DFT code, HSE06 single point with band energies (22 atoms, 32 k-points, bands at 1 k-point): 28 s on 16 vCPUs (AMD EPYC).", "Our DFT code, r²SCAN single point with band energies (22 atoms, 64 k-points, bands at 4 k-points): 2 s on one H100 GPU.", "Our DFT code, r²SCAN DFPT Γ-point phonons, permittivity and Born charges with their ground state (22 atoms, 49 k-points, further k-points of its own for the field's response): 2.1 min on 4 vCPUs (AMD EPYC).", "pydefect, finite-size charge corrections, 11 runs: 2 to 3 s each on 4 vCPUs, summing to 24 s.", "Its runs, timed or not, include those on the perfect crystal, and any on an element, but not those behind its hull of competing phases."]}}